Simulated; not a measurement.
{"formula": "VCoRhGe", "space_group": "I-4m2", "property": "magnetic moments under pressure", "method": {"name": "r²SCAN, from cells of slightly less and more volume with the shape and atoms relaxed, at 0 K", "program": "dft", "known_error": "In our tests of r²SCAN on three strongly magnetic metals, the net moment's fall with pressure was within 12% of the measured one in two of them, but three times too small in YFe₂, and in 29 crystals whose d ln m/d ln V was 1 or more, another meta-GGA found no magnetic order in half, and typically differed by a factor of two in the rest."}, "notes": ["The remaining notes are on the crystal's structure and ground state.", "r²SCAN puts the magnetic metals Cr, Fe and Co too low in energy beside many of their compounds, so one that has been made can seem unstable, most of all where that element is among its competing phases.", "r²SCAN can give a metal moments that are too large, or that the real one lacks, and can choose the wrong order."], "values": {"log_moment_slope_with_log_volume": 3.66, "hydrostatic_bulk_modulus_GPa": 213}, "structure": {"cell": {"a": 3.795, "c": 7.032}, "sites": [["V", "2a", 0, 0, 0], ["Co", "2c", 0, 0.5, 0.25], ["Rh", "2d", 0, 0.5, 0.75], ["Ge", "2b", 0, 0, 0.5]], "relaxed_in": "r²SCAN", "starting_structure": "a calculated one from the Alexandria database"}, "ground_state": {"method": "r²SCAN", "program": "dft", "energy_above_hull_meV_per_atom": 89, "magnetic_order": "ferromagnetic"}, "notes_on_the_results": {"notes": ["With 2% less and more volume (steps of 0.02 in ln V), and the shape and atoms relaxed, in the same magnetic order, the pressure changes by +4.51 and −3.99 GPa, which is a bulk modulus of 213 GPa. Each 1% of volume changes a by 0.40% and c by 0.20%.", "The integral of the spin density's size, which is 0.38 μB per atom, changes by −6.61% when squeezed and by +8.02% when stretched, so d ln m/d ln V is 3.66. The net moment changes by −0.020 and +0.024 μB per formula unit."]}, "run_times": {"this_property": ["r²SCAN relaxation in a fixed cell, 7 runs (4 atoms, 4,500 k-points, spin-polarised, 1 step): 9 to 23 s each on 16 vCPUs, summing to 1.8 min."]}}